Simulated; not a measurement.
{"material": "amorphous Ge₃₈As₂₈Se₃₄", "nominal_atomic_percent": {"As": 28.0, "Ge": 38.0, "Se": 34.0}, "how_its_cells_were_made": "A learned potential (a NEP) cooled 6 melts of about 100 atoms (starting temperature 1200 K) at 0.7 K/ps, under 0.3 GPa, and another, PET-MAD, annealed them. VASP, in r²SCAN+rVV10 without spin, then relaxed each glass's atoms and volume at 0 K. The melts were cooled under a load, which was chosen to bring six trial glasses near their measured densities. So fast a quench leaves more disorder than a real glass has, and the composition may really crystallise or unmix.", "cell": "Number 4 of 6. One cell's values scatter about the glass's.", "atoms_in_the_cell": {"As": 28, "Ge": 38, "Se": 34}, "structure": {"method": "A learned potential's quench, last relaxed in r²SCAN+rVV10 by our DFT code.", "cubic_cell_side_angstrom": 13.78, "positions_angstrom": {"As": [[13.68, 12.33, 10.58], [10.48, 3.19, 13.49], [8.7, 3.15, 7.5], [3.79, 4.77, 1.39], [0.68, 11.03, 2.16], [3.48, 2.11, 12.53], [6.01, 3.34, 10.56], [1.48, 8.84, 11.31], [11.8, 5.81, 9.13], [11.29, 13.3, 7.58], [3.17, 0.91, 2.56], [4.66, 5.11, 11.54], [11.84, 9.36, 7.36], [13.24, 11.62, 5.14], [7.08, 5.59, 0.1], [3.38, 0.6, 10.64], [0.32, 13.23, 12.85], [6.5, 3.22, 0.44], [13.29, 2.34, 10.76], [0.16, 7.21, 1.8], [13.01, 11.52, 7.62], [5.93, 7.24, 3.15], [2.34, 11.82, 13.25], [8.94, 5.21, 6.1], [1.83, 7.81, 9.04], [4.88, 4.99, 3.63], [2.88, 11.12, 8.45], [8.56, 1.77, 0.35]], "Ge": [[9.04, 4.41, 3.76], [10.86, 11.41, 4.42], [1.16, 3.09, 12.41], [2.09, 11.24, 10.77], [5.99, 11.04, 1.67], [13.68, 4.06, 8.94], [4.21, 2.38, 9.18], [11.29, 5.05, 6.81], [2.56, 6.89, 1.81], [9.84, 12.67, 2.57], [3.05, 13.22, 7.15], [2.67, 5.68, 10.16], [2.1, 3.12, 2.21], [13.07, 7.92, 8.98], [3.47, 0.11, 0.25], [6.37, 6.93, 11.83], [5.19, 10.65, 8.96], [8.79, 1.08, 2.76], [8.62, 13.39, 12.68], [6.81, 3.7, 2.86], [5.48, 10.38, 5.08], [1.01, 0.63, 9.9], [3.56, 10.25, 1.71], [1.48, 13.11, 3.35], [5.06, 7.38, 6.82], [0.7, 8.89, 3.56], [9.96, 5.7, 10.76], [7.07, 4.46, 8.71], [12.38, 8.62, 5.0], [13.15, 5.06, 3.17], [6.31, 13.44, 11.46], [9.46, 5.38, 0.32], [9.87, 12.93, 9.56], [9.24, 11.52, 0.49], [7.42, 0.88, 6.83], [12.74, 12.0, 0.67], [3.69, 8.32, 3.49], [9.04, 9.87, 7.58]], "Se": [[5.18, 8.25, 9.04], [9.48, 10.63, 9.87], [1.08, 0.72, 7.49], [9.72, 3.37, 11.2], [10.6, 6.92, 12.67], [5.95, 10.98, 11.16], [10.02, 6.2, 2.5], [7.94, 6.53, 9.74], [13.44, 0.19, 4.62], [1.16, 5.46, 12.03], [10.48, 2.51, 3.65], [5.83, 13.26, 0.42], [10.2, 9.16, 4.07], [11.62, 0.12, 1.47], [7.87, 0.48, 9.31], [1.29, 3.82, 4.28], [6.67, 1.48, 3.73], [12.86, 9.07, 11.03], [6.54, 11.39, 7.18], [3.86, 8.29, 0.24], [7.65, 9.8, 0.42], [3.0, 7.84, 5.77], [0.16, 3.01, 0.81], [5.5, 5.06, 7.0], [4.8, 1.31, 7.05], [10.72, 0.03, 11.58], [7.09, 11.7, 3.73], [9.56, 12.15, 6.37], [6.83, 8.03, 5.31], [12.94, 6.31, 5.52], [11.23, 10.31, 13.76], [12.4, 2.98, 7.07], [2.95, 12.06, 5.05], [2.49, 3.93, 8.48]]}}, "density": {"method": "The volume that VASP's r²SCAN+rVV10 gave after the learned potential's quench.", "known_error": "It was about 4% under the measured density in 32 chalcogenide glasses and films.", "g_per_cm3": 4.79}, "thermal_conductivity": {"method": "Calculated by the harmonic theory of Allen and Feldman, in r²SCAN+rVV10 without spin, by our plane-wave PAW DFT code. That relaxed the cell's atoms again at its volume, to 0.003 eV/Å, and found its force constants by perturbation theory, at 300 eV and Γ. They were interpolated to 4×4×4 wavevectors. The long-ranged forces of the Born charges are left out in this cell, where the filled and empty levels at that k-point, which may be a defect's, lie within 0.5 eV, and the levels there are smeared by 0.05 eV. A mode's diffusivity sums its couplings to the others by the heat flux, and we gave that sum's delta function a Gaussian's standard deviation of 0.45 meV, which is four spacings of the lower half of the modes. The modes have Bose–Einstein statistics, and the structure is frozen at every temperature. Anharmonicity, the long free paths of sound waves, any electrons' heat and a film's interfaces are left out.", "known_error": "It usually reads low, and it failed its check on changes. For about 35 chalcogenide glasses and films at room temperature, it gave a median of about 0.75 of the measured value, and 0.6 to 1.15 for eight in ten. Most bulk selenides read about 0.7, as did Ge₂Sb₂Te₅, the best-measured film, while one laboratory's films and two Te-rich glasses mostly read high. It followed the changes among bulk Ge–Ga–Se glasses, but among like tellurides it did worse than assuming none. Other temperatures are unchecked, and many such glasses soften or crystallise below 600 K.", "cautions": ["Some of these results are doubtful; see the notes after them."], "at_300_k_w_per_m_k": 0.207, "along_x_y_and_z_at_300_k_w_per_m_k": [0.203, 0.194, 0.224], "by_temperature_w_per_m_k": {"100 K": 0.183, "150 K": 0.197, "200 K": 0.202, "250 K": 0.205, "300 K": 0.207, "400 K": 0.209, "500 K": 0.21, "600 K": 0.21}, "notes_on_the_results": {"cautions": ["In this cell, some interpolated modes away from Γ are imaginary, and are left out."]}}, "run_times": ["r²SCAN+rVV10 relaxation, perturbation theory and Allen–Feldman sums in our DFT code (100 atoms): 1,363 s on 16 vCPUs (AMD EPYC)."]}